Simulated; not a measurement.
{"formula": "InP", "space_group": "P4_2/mnm", "property": "refractive index and optical absorption", "method": {"name": "r²SCAN+rVV10 by independent particles, moved to HSE06's gap, without excitons, local fields, phonons or spin–orbit coupling", "program": "dft", "known_error": "In our tests on 54 crystals with direct gaps over 1.2 eV, it missed the refractive index measured below the gap by 3% on average, while Abbe numbers were about a quarter too high, and absorption near the edge was often only half the measured."}, "notes": ["The onsets share the error of HSE06's gap. In our tests on 150 semiconductors to which it gave 1 to 4 eV, HSE06 missed the measured gap by 0.3 eV on average, and was up to about 1 eV too narrow in ionic ones.", "The remaining notes are on the crystal's structure and ground state.", "The gap in r²SCAN+rVV10 is typically 20 to 30% too narrow, by our tests."], "caution": "Some of these results are doubtful; see the notes after them.", "values": {"refractive_index_at_long_wavelengths": 2.93, "electronic_permittivity": 8.59, "refractive_index_at_589_nm": 3.31, "refractive_index_at_589_nm_by_polarisation": {"across c": 3.32, "along c": 3.28}, "birefringence_at_long_wavelengths": 0.022, "birefringence_at_589_nm": 0.044, "abbe_number": null, "onset_of_direct_absorption_at_1_per_μm_eV": 1.61, "onset_above_band_gap_eV": 0.06, "onset_of_direct_absorption_at_10_per_μm_eV": 2.83, "direct_absorption_at_589_nm_per_μm": 4.4, "efficiency_of_an_ideal_solar_cell_0.5_μm_thick_by_direct_absorption_percent": 28.6}, "measured": ["Measured on InP (F-43m): electronic permittivity 9.61.", "Measured on InP (F-43m): electronic permittivity 9.6 (table mostly at 300 K).", "Measured on InP (zincblende, F-43m): electronic permittivity 9.79.", "Measured on InP (F-43m): refractive index 3.17 (at 1500 nm).", "Measured on InP (F-43m): refractive index 3.21 (approximate).", "Measured on InP (F-43m): refractive index 3.37.", "Measured on InP (F-43m): refractive index 3.22 (at 1239 nm).", "Measured on InP (F-43m): refractive index 3.41 (at the band-gap energy).", "Measured on InP (phase not stated): refractive index 3.1 (300 K, infrared).", "Measured on InP (F-43m): refractive index 3.1 (approximate).", "Measured on InP (zincblende, F-43m): refractive index 3.4 (300 K)."], "structure": {"cell": {"a": 7.168, "c": 4.18}, "sites": [["In", "4f", 0.1779, 0.1779, 0], ["P", "4g", 0.182, 0.818, 0]], "relaxed_in": "r²SCAN+rVV10", "starting_structure": "a calculated one from the Alexandria database"}, "ground_state": {"method": "r²SCAN+rVV10", "program": "dft", "energy_above_hull_meV_per_atom": 79, "magnetic_order": "none"}, "notes_on_the_results": {"notes": ["Every transition is moved up by 0.36 eV, which makes the least direct gap 1.55 eV, as in HSE06. That is also its band gap.", "The transition across r²SCAN+rVV10's least direct gap, at Γ, is allowed: its Kane energy 2|p|²/m is 8.31 eV, as a mean over polarisations (12 across c and 0.00 along c). That is summed over the 2 transitions within about 0.03 eV of the lowest. Another strong transition lies only 0.10 eV higher, and isn't counted.", "Some polarisation reaches 1 per μm at 1.59 eV, and at 1.68 eV all of them do, a spread of 0.09 eV. By axis, it is first reached at 1.59 eV across c and 1.68 eV along c.", "Up to 9 eV, the mean ε₂, smoothed, has a peak of 16 at 3.8 eV.", "Light of 589 nm lies above the direct gap, so the index there is the real part of a complex one, which we haven't tested and which can change fast with the wavelength. The mean index rises by 0.1694 from 656 to 486 nm, for an Abbe number of 13.6, which doesn't count, since the crystal absorbs at or near those wavelengths.", "Sunlight (AM1.5G) offers 27.2 mA/cm² above the band gap of 1.55 eV, of which a film 500 nm thick on a mirror, with no reflection at its front, absorbs 24.9. With only the radiative loss of a perfect absorber with that gap, a film's efficiency would be 28.6%.", "The remaining notes are on the crystal's structure and ground state.", "The crystal lies 79 meV per atom above another structure of this formula, a measured one (COD 9008852) in space group F-43m."]}, "run_times": {"this_property": ["HSE06 single point with band energies (8 atoms, 64 k-points, bands at 2 k-points): 19 s on 16 vCPUs (AMD EPYC).", "r²SCAN+rVV10 single point with independent-particle optics, 2 runs (8 atoms, 72 k-points): 10 s (1 k-point for the optics, 13 empty bands) and 70 s (39 empty bands) on 4 vCPUs (AMD EPYC).", "Together these used 10 vCPU-minutes."]}}